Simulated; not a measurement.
{"material": "amorphous SiO₂/largely crystalline HfO₂ with an oxide layer of 50% Ce and 50% Nb", "family": "dipole layers between amorphous silica and largely crystalline hafnia", "design": {"dopant": "Nb", "codopant": "Ce", "share": 50}, "added_cations_1e14_per_cm2": {"Ce": 3.63, "Nb": 3.63}, "method": "Learned potentials made this structure. NEP89 quenched the two films, and PET-MAD relaxed them, and then, with every mass set to 25 u, melted the middle of the stack at 5000 K, held it at 3200 K for 4.5 ps, cooled it to 1400 K in 9 ps and then to 100 K, and relaxed it. r²SCAN at 500 eV (PAW, Γ point, dipole correction) then relaxed it for up to 12 steps, towards 0.12 eV/Å. Atoms tagged 0 stayed where the potentials put them, and those tagged 2 moved as one body. The undoped stacks' and crystalline oxides' values were calculated beforehand in the DFT code, with the same PAW files. A threshold shift is the vacuum step of a blank, which is the same stack with a layer of HfO₂, less this stack's.", "check_against_measurements": "This method missed its check: for six elements, differences between mean shifts were 0.32 V off, where 0.25 was allowed and predicting no change gives 0.44. That supports a large change's direction, and not its size. The other quantities are unchecked. No measured shift was compared for Ce. No measured shift was compared for Nb.", "limits": "There is no silicon channel, gate metal or fixed charge, and the layer was put at the interface by hand. The potentials have no explicit long-range electrostatics. PET-MAD's energies favour large dipoles more than r²SCAN's do, so it probably exaggerates differences between layers. The slab's free faces can set its gap. The melt's height is fixed by an assumed volume for each oxide, which the added thickness mostly repeats.", "note": "This is one small glass. Its step scatters from glass to glass by 0.6 to 1.2 V, depending on the layer, so only the mean of many is a prediction. A state's shares are as the DFT code divides it among the atoms, and another division would give other shares.", "zero_of_the_shifts": "The blank only adds HfO₂ to HfO₂, which should shift nothing, yet its vacuum step lies 0.26 ± 0.05 V from that of the stack with no layer, for an unknown cause. So the zero of these shifts is unsure by about that much, and those from the blank were mostly more negative than the measured ones.", "threshold_shift_of_all_cells_V": {"mean": -0.477, "standard_error": 0.052, "cells": 123, "mean_from_the_stack_with_no_layer": -0.204}, "r2SCAN": {"vacuum_step_hafnia_less_silica_eV": -0.833, "slab_gap_eV": 0.9, "highest_filled_state_shares": {"Si": 0.0, "O": 0.95, "Hf": 0.04, "Nb": 0.0, "Ce": 0.0}, "lowest_empty_state_shares": {"Si": 0.0, "O": 0.03, "Hf": 0.0, "Nb": 0.0, "Ce": 0.97}, "threshold_shift_V": -1.188, "largest_force_left_eV_per_angstrom": 0.8, "dopants": {"Ce": {"effective_coordination_number": 4.99, "oxygen_bond_angstrom": 2.225, "share_of_its_oxygens_on_Si": 0.42, "share_of_its_oxygens_on_Hf": 0.37}, "Nb": {"effective_coordination_number": 5.36, "oxygen_bond_angstrom": 1.964, "share_of_its_oxygens_on_Si": 0.3, "share_of_its_oxygens_on_Hf": 0.48}}, "Si_O_Si_bridges": 40, "oxygens_on_one_Si": 16, "O_O_bonds": 0}, "structure_from_the_learned_potentials": {"cell_angstrom": [10.5, 10.5, 30.0], "elements": "Si O O Si O O Si O O O O O O O O O O O Si Si O Si O O O O Si Si O O Si O O Si Si O Si O Si Si O O O O Si Si O O O O O O O Si Si O O O Si Si Si O O Si O O O Si O O O Si O Hf Hf O Hf O O O Hf O O Hf O O O O O O Hf Hf Hf O O O O Hf O Hf Hf O O Hf Hf O O Hf O Hf Hf O Hf O Hf O Hf O O O O O Hf O O Hf O O O Hf O O O O O O O O O O O Hf O Hf Nb Ce O Ce Nb O O O O Nb O O O O Ce O O Ce O O O Nb O O O O", "tags": "11011001011100100110111101100100010001010000011110010010001101101000101011122212211221222112121122221112122112222112111122112212112121122122111211111111111111111111111111", "positions_angstrom": [[5.248, 9.052, 13.098], [6.097, 7.685, 9.898], [6.627, 9.704, 5.622], [1.539, 0.238, 11.477], [1.964, 3.968, 13.449], [6.718, 4.893, 7.816], [4.509, 2.993, 8.529], [5.916, 2.831, 9.274], [7.6, 8.615, 7.914], [8.35, 0.882, 12.159], [9.589, 2.416, 13.882], [7.904, 9.546, 10.388], [5.556, 5.339, 5.478], [1.045, 4.351, 6.139], [4.154, 9.579, 9.982], [8.348, 3.036, 8.479], [1.243, 9.675, 5.753], [7.054, 4.597, 10.534], [10.023, 6.196, 15.895], [0.204, 8.68, 6.529], [4.508, 8.08, 12.015], [7.743, 9.908, 11.968], [0.86, 7.635, 18.695], [8.838, 7.209, 9.765], [4.457, 6.346, 7.598], [8.218, 8.624, 12.861], [5.259, 3.16, 14.23], [7.862, 9.688, 6.698], [9.864, 2.401, 6.442], [1.912, 3.811, 10.868], [4.021, 10.445, 8.638], [7.293, 3.114, 6.031], [2.915, 6.08, 5.505], [0.943, 2.753, 10.128], [3.371, 5.82, 8.661], [4.822, 3.277, 6.949], [7.117, 3.914, 9.059], [1.358, 9.201, 11.031], [1.555, 5.878, 6.395], [6.075, 4.698, 11.865], [3.652, 4.265, 9.078], [3.831, 10.454, 5.518], [1.917, 5.953, 7.976], [3.85, 1.557, 8.728], [6.113, 4.17, 6.477], [3.239, 0.67, 13.894], [6.201, 2.668, 15.464], [3.49, 6.952, 9.849], [6.156, 10.117, 12.32], [1.891, 1.73, 6.371], [5.171, 9.845, 7.657], [4.092, 2.029, 14.088], [8.015, 0.734, 7.187], [0.844, 2.901, 6.875], [9.705, 1.742, 12.417], [9.223, 9.119, 6.021], [2.683, 10.059, 7.803], [0.941, 3.118, 8.489], [4.602, 8.064, 10.398], [7.606, 8.224, 9.479], [2.395, 0.167, 6.316], [3.785, 4.1, 16.996], [2.666, 6.437, 13.732], [8.362, 2.306, 7.008], [4.176, 9.799, 14.059], [4.749, 7.971, 5.599], [0.517, 7.113, 6.137], [4.431, 6.442, 5.984], [2.089, 0.266, 14.937], [0.293, 8.938, 8.136], [1.5, 1.22, 10.185], [5.069, 9.499, 6.058], [8.576, 3.631, 17.412], [8.95, 0.595, 18.908], [1.164, 2.243, 20.347], [3.71, 9.104, 22.702], [4.827, 7.356, 22.991], [6.192, 0.353, 24.463], [2.397, 7.746, 20.53], [3.708, 5.61, 22.703], [4.825, 0.355, 22.988], [10.416, 4.604, 15.78], [6.897, 5.897, 12.633], [7.491, 9.099, 24.092], [3.71, 2.107, 22.701], [2.586, 2.183, 18.749], [8.96, 5.602, 22.703], [6.236, 2.099, 22.505], [8.635, 0.349, 24.514], [1.912, 10.283, 19.056], [0.81, 9.08, 20.275], [2.242, 9.103, 24.096], [6.254, 5.831, 20.292], [3.386, 3.857, 24.515], [7.867, 0.895, 17.209], [8.15, 5.323, 19.874], [8.635, 3.848, 24.512], [4.825, 3.858, 22.989], [8.64, 7.351, 24.52], [7.487, 2.098, 24.089], [5.923, 1.476, 16.988], [10.241, 7.254, 20.898], [2.345, 3.957, 20.534], [2.239, 2.105, 24.091], [2.951, 7.818, 18.41], [0.943, 3.856, 24.465], [8.962, 9.099, 22.702], [5.847, 9.066, 20.228], [9.328, 6.68, 14.494], [10.079, 7.351, 22.994], [10.075, 3.85, 22.989], [0.99, 9.094, 22.512], [7.49, 5.6, 24.092], [3.814, 6.935, 16.505], [9.232, 7.141, 19.012], [3.391, 7.358, 24.522], [6.201, 1.908, 20.415], [9.47, 9.198, 19.144], [10.347, 2.242, 18.766], [0.03, 5.279, 18.928], [6.238, 9.097, 22.508], [6.198, 7.351, 24.465], [5.206, 5.558, 16.486], [6.007, 8.174, 14.198], [6.193, 3.854, 24.463], [2.239, 5.606, 24.095], [2.412, 9.139, 16.881], [0.986, 2.099, 22.507], [7.118, 0.118, 19.684], [3.788, 3.888, 19.026], [6.238, 5.601, 22.507], [5.556, 5.334, 18.474], [0.988, 5.599, 22.509], [5.456, 2.461, 18.607], [4.092, 0.767, 16.82], [3.386, 0.357, 24.513], [8.959, 2.098, 22.699], [2.942, 5.793, 18.932], [0.948, 7.35, 24.47], [0.944, 0.355, 24.464], [9.088, 6.707, 17.092], [1.42, 5.894, 20.345], [5.052, 7.279, 20.936], [10.076, 0.35, 22.99], [2.155, 0.712, 17.271], [9.885, 2.321, 16.035], [8.072, 2.409, 19.925], [0.451, 7.683, 9.893], [9.185, 3.886, 19.122], [2.887, 0.562, 12.315], [4.614, 4.579, 14.69], [7.261, 7.632, 19.656], [6.854, 6.15, 15.474], [2.537, 5.172, 12.154], [10.071, 2.679, 11.084], [10.409, 0.483, 20.804], [0.354, 0.601, 12.502], [5.211, 3.874, 20.742], [2.448, 8.212, 15.015], [1.239, 6.287, 11.355], [0.221, 0.495, 16.99], [2.199, 4.558, 15.479], [10.305, 3.672, 20.9], [6.098, 3.387, 12.847], [4.948, 0.382, 20.908], [7.541, 7.02, 13.947], [4.617, 8.829, 18.76], [1.047, 6.796, 15.909], [1.591, 2.524, 16.276], [4.489, 5.065, 11.69]]}, "structure_after_r2SCAN": {"cell_angstrom": [10.5, 10.5, 30.0], "elements": "Si O O Si O O Si O O O O O O O O O O O Si Si O Si O O O O Si Si O O Si O O Si Si O Si O Si Si O O O O Si Si O O O O O O O Si Si O O O Si Si Si O O Si O O O Si O O O Si O Hf Hf O Hf O O O Hf O O Hf O O O O O O Hf Hf Hf O O O O Hf O Hf Hf O O Hf Hf O O Hf O Hf Hf O Hf O Hf O Hf O O O O O Hf O O Hf O O O Hf O O O O O O O O O O O Hf O Hf Nb Ce O Ce Nb O O O O Nb O O O O Ce O O Ce O O O Nb O O O O", "tags": "11011001011100100110111101100100010001010000011110010010001101101000101011122212211221222112121122221112122112222112111122112212112121122122111211111111111111111111111111", "positions_angstrom": [[5.298, 9.215, 13.024], [6.111, 7.74, 9.932], [6.627, 9.704, 5.622], [1.505, 0.214, 11.424], [2.094, 3.958, 13.379], [6.718, 4.893, 7.816], [4.509, 2.993, 8.529], [5.906, 2.856, 9.3], [7.6, 8.615, 7.914], [8.305, 1.061, 12.022], [9.666, 2.501, 13.73], [7.861, 9.726, 10.241], [5.556, 5.339, 5.478], [1.045, 4.351, 6.139], [4.128, 9.573, 9.974], [8.348, 3.036, 8.479], [1.243, 9.675, 5.753], [7.138, 4.658, 10.488], [10.13, 6.37, 15.612], [0.204, 8.68, 6.529], [4.522, 8.158, 12.037], [7.72, 10.086, 11.818], [0.991, 7.908, 18.38], [8.847, 7.339, 9.859], [4.457, 6.346, 7.598], [8.246, 8.821, 12.691], [5.466, 3.218, 14.14], [7.862, 9.688, 6.698], [9.864, 2.401, 6.442], [2.054, 3.613, 10.844], [4.021, 10.445, 8.638], [7.293, 3.114, 6.031], [2.915, 6.08, 5.505], [0.981, 2.678, 10.08], [3.371, 5.82, 8.661], [4.822, 3.277, 6.949], [7.117, 3.914, 9.059], [1.423, 9.118, 11.166], [1.555, 5.878, 6.395], [6.173, 4.782, 11.822], [3.652, 4.265, 9.078], [3.831, 10.454, 5.518], [1.917, 5.953, 7.976], [3.85, 1.557, 8.728], [6.113, 4.17, 6.477], [3.31, 0.893, 13.74], [6.358, 2.628, 15.336], [3.525, 6.932, 9.869], [6.13, 10.262, 12.154], [1.891, 1.73, 6.371], [5.171, 9.845, 7.657], [4.266, 2.169, 13.815], [8.015, 0.734, 7.187], [0.844, 2.901, 6.875], [9.704, 1.818, 12.292], [9.223, 9.119, 6.021], [2.683, 10.059, 7.803], [0.941, 3.118, 8.489], [4.606, 8.078, 10.413], [7.6, 8.303, 9.489], [2.395, 0.167, 6.316], [3.93, 4.281, 16.782], [2.739, 6.432, 13.524], [8.362, 2.306, 7.008], [4.192, 9.983, 13.93], [4.749, 7.971, 5.599], [0.517, 7.113, 6.137], [4.431, 6.442, 5.984], [2.164, 0.659, 14.816], [0.293, 8.938, 8.136], [1.395, 1.09, 10.059], [5.069, 9.499, 6.058], [8.716, 3.956, 17.198], [9.204, 0.826, 18.501], [1.348, 2.49, 20.084], [3.962, 9.357, 22.416], [5.079, 7.609, 22.705], [6.444, 0.606, 24.177], [2.572, 7.938, 20.215], [3.96, 5.862, 22.416], [5.077, 0.608, 22.702], [10.517, 4.785, 15.509], [6.893, 6.082, 12.51], [7.742, 9.351, 23.806], [3.962, 2.36, 22.414], [2.758, 2.341, 18.535], [9.212, 5.855, 22.417], [6.488, 2.352, 22.219], [8.887, 0.602, 24.228], [2.233, 10.346, 18.752], [1.009, 9.308, 20.005], [2.494, 9.356, 23.81], [6.455, 6.094, 20.028], [3.638, 4.109, 24.229], [8.216, 1.244, 16.812], [8.338, 5.588, 19.675], [8.886, 4.1, 24.226], [5.076, 4.11, 22.702], [8.891, 7.603, 24.234], [7.739, 2.351, 23.803], [6.133, 1.44, 16.924], [10.451, 7.48, 20.606], [2.568, 4.188, 20.287], [2.491, 2.358, 23.805], [3.077, 8.041, 18.11], [1.195, 4.108, 24.178], [9.213, 9.351, 22.416], [6.028, 9.291, 19.824], [9.45, 6.876, 14.209], [10.331, 7.603, 22.708], [10.327, 4.103, 22.703], [1.242, 9.346, 22.225], [7.742, 5.852, 23.806], [3.914, 7.057, 16.168], [9.421, 7.397, 18.738], [3.643, 7.61, 24.236], [6.401, 2.19, 20.119], [9.598, 9.452, 18.962], [10.525, 2.546, 18.504], [0.195, 5.517, 18.62], [6.49, 9.349, 22.221], [6.45, 7.603, 24.179], [5.359, 5.733, 16.272], [6.112, 8.411, 14.136], [6.445, 4.106, 24.177], [2.491, 5.858, 23.808], [2.531, 9.296, 16.503], [1.238, 2.352, 22.221], [7.12, 0.42, 18.968], [3.978, 4.096, 18.799], [6.489, 5.853, 22.22], [5.699, 5.555, 18.239], [1.239, 5.852, 22.223], [5.6, 2.688, 18.315], [4.233, 0.878, 16.63], [3.637, 0.609, 24.227], [9.211, 2.35, 22.413], [3.069, 5.998, 18.609], [1.2, 7.602, 24.184], [1.196, 0.608, 24.178], [9.248, 6.95, 16.816], [1.597, 6.084, 20.073], [5.265, 7.568, 20.632], [10.327, 0.602, 22.703], [2.347, 0.914, 17.031], [9.989, 2.522, 15.847], [8.28, 2.507, 19.625], [0.482, 7.666, 9.897], [9.341, 4.145, 18.885], [2.839, 0.705, 12.205], [4.84, 4.675, 14.547], [7.426, 7.877, 19.292], [7.026, 6.351, 15.32], [2.606, 5.09, 12.03], [10.098, 2.741, 10.981], [10.711, 0.726, 20.496], [0.274, 0.602, 12.384], [5.453, 4.096, 20.469], [2.554, 8.3, 14.722], [1.232, 6.136, 11.194], [0.35, 0.662, 16.916], [2.338, 4.715, 15.379], [10.531, 3.962, 20.626], [6.344, 3.479, 12.778], [5.274, 0.601, 20.596], [7.623, 7.212, 13.777], [4.831, 8.96, 18.37], [1.164, 6.95, 15.661], [1.698, 2.767, 16.169], [4.573, 5.037, 11.613]]}, "run_times": ["melt and quench of 2 cells with the learned potential PET-MAD, 64 runs (170 atoms): 2,594 to 6,460 s each on 4 vCPUs (AMD EPYC, Intel Xeon).", "r²SCAN relaxation, 128 runs (170 atoms): 470 to 13,228 s each on 16 vCPUs (AMD EPYC, Intel Xeon).", "HSE06 single point, 4 runs (170 atoms): 803 to 1,091 s each on 16 vCPUs (AMD EPYC)."]}